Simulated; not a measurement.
{"title": "Electromigration barriers: the Si adatom on LuSi(001)", "crystal": {"formula": "LuSi", "structure": "CrB type", "space group": "Cmcm (63)", "r²SCAN conventional cell's edges in Å, and its angles": [4.135, 10.232, 3.748, 90.0, 90.0, 90.0]}, "face": "An ideal cut, bare and relaxed, with no search for a reconstruction or segregation. It has Lu and Si outermost.", "method": "Plane-wave PAW DFT, in a periodic slab of 60 atoms, 9.5 Å thick, with its lowest layers held, about 15 Å of vacuum and a dipole correction, at the perfect crystal's lattice at 0 K, with no spin–orbit coupling or zero-point energy. The learned potential PET-MAD proposed the starting structures, and gives none of the values. Structures and vibrations are r²SCAN's, without spin, with 0.25 eV of Gaussian smearing and k-points about 0.20 Å⁻¹ apart. Energies are single points on an interpolated mesh that is twice as fine, extrapolated from 0.15 eV of smearing to none, each with a search for lower electronic and magnetic states at 0.31 Å⁻¹. PBEsol and RPBE take those structures, scaled to their own volumes of the crystal. The smooth cutoff's middle is 360 eV in r²SCAN and 360 eV in the others. The vibrations of the saddle of hop 2 were run separately, in 3 minutes on an H100, and aren't among its listed runs.", "lab_check": "This method missed its lab check. The main method differed from 11 measured barriers of a metal's own adatom, on faces of Al, Cu, Ir, Rh and W, by 22% on average (9 too high), and gave no value for 1 more. Our limit for passing is 20%. Vacancies, formation energies and compounds' faces are unchecked.", "our_tests": "In r²SCAN, on pure metals, larger slabs moved 47 defects' easiest barriers on average by 5% of their mean size (0.29 eV at most, and 8 by over 10%), their formation energies by 10% (0.22 eV, and 22), and 39 activation energies by 4% (0.28 eV, and 7). Denser k-points moved barriers and activation energies by under 1% on average, and δD's prefactor by up to twofold. Compounds' faces weren't tested so. A search can miss a lower form or route. ", "about": "As this defect travels it carries 1 Si atom with it. A migration barrier is the highest saddle of the lowest route found on which the defect advances without end, over the lowest form that has the same atoms, which needn't lie on that route. How much it carries depends on its number too, so the activation energy adds its formation energy, with atoms taken from or given to the bulk. That is an effective energy at 300 °C, with the chemical potentials that the bulk's single defects set at the exact composition. δD is its number per area in equilibrium, with its vibrations' entropy, times its diffusion coefficient and an atom's volume, on a terrace with no steps or thermal expansion. Neither δD nor the activation energy is given where it forms for under 0.15 eV in this slab, since a face with so cheap a defect wouldn't stay as it was cut. Rates are from classical harmonic transition-state theory, with the forms in equilibrium with each other, and are poor for barriers under about 0.15 eV. All methods use r²SCAN's vibrations of all the free atoms, in which any mode under 0.4 THz counts as that, but for a saddle's unstable one. Diffusion is that of a walk on the listed hops. A hop with no prefactor of its own takes that of r²SCAN's limiting one, and a form with no vibrations of its own takes the entropy of r²SCAN's lowest. The walk's count of parallel paths can be threefold off. The temperatures stand for a working chip, an accelerated test and the hottest step in making its wiring, at zero pressure. The current's force isn't calculated here. Lengths are in Å, volumes in Å³, charges in e and moments in μB. Bader charges are rough, and are left out where the program found their basins unstable.", "search": {"about": "The potential tried the extra atom's hops, alone and in exchange with a neighbour. The defect could have at most two further misplaced atoms or empty sites, within about 5 Å, and no deeper than 1.6 Å. That width left out its displaced neighbours. A second search, from another seed, went on from the first. It sought no saddle over 7 eV. r²SCAN screened the likely hops by single points, and refined the lowest routes by climbing-image elastic bands.", "on the potential": {"forms": 4, "elastic bands": 51}, "in r²SCAN": {"single points": 9, "relaxations": 3, "elastic bands": 3}}, "effective formation energy of its lowest form, eV": {"r²SCAN": -0.07}, "supercell": [[10.3378, 5.1158, 0.0], [0.0, 10.2317, 0.0], [0.0, 0.0, 24.0]], "top layers of the clean face, in r²SCAN": {"Si": {"mean Bader charge": -1.44}, "Lu": {"mean Bader charge": 1.53}}, "forms, with energies over each method's lowest": [{"form": 1, "energy, eV": {"r²SCAN": 0.0, "PBEsol": 0.0, "RPBE": 0.0}, "in r²SCAN": {"parts": [{"part": "Si adatom", "height over the top": 0.78, "straight beneath": "Lu, 2.8 down", "neighbours": {"Si": "2 at 2.40", "Lu": "1 at 2.85, 2 at 2.99, 1 at 3.11"}, "Bader charge": -0.9}], "structure": {"elements, in order": "Si10Lu10Si21Lu20", "positions": [[2.0676, 11.0367, 6.5], [4.1351, 4.3109, 8.3742], [4.1351, 5.9208, 6.5], [6.2027, 9.4267, 8.3742], [6.2027, 11.0367, 6.5], [8.2702, 4.3109, 8.3742], [8.2702, 5.9208, 6.5], [0.0, 4.3109, 8.3742], [0.0, 5.9208, 6.5], [2.0676, 9.4267, 8.3742], [2.0676, 3.6795, 6.5], [4.1351, 11.668, 8.3742], [4.1351, 8.7953, 6.5], [6.2027, 6.5521, 8.3742], [6.2027, 3.6795, 6.5], [8.2702, 11.668, 8.3742], [8.2702, 8.7953, 6.5], [0.0, 1.4363, 8.3742], [0.0, 8.7953, 6.5], [2.0676, 6.5521, 8.3742], [2.0676, 11.0351, 10.306], [4.1605, 4.3124, 12.1587], [2.0675, 10.9768, 14.0504], [4.1553, 4.4936, 16.0793], [4.1389, 5.9176, 10.2991], [6.2035, 9.4419, 12.1908], [4.1192, 5.8985, 14.0915], [6.2038, 9.6612, 16.0665], [6.2058, 11.0327, 10.31], [8.2696, 4.3261, 12.1908], [6.1798, 11.0395, 14.1183], [8.2692, 4.5455, 16.0666], [8.2671, 5.9169, 10.3101], [-0.0256, 4.3125, 12.1585], [8.2933, 5.9235, 14.1182], [-0.0199, 4.4929, 16.0791], [-0.0038, 5.9177, 10.2993], [2.0675, 9.4315, 12.1732], [0.0156, 5.8985, 14.0919], [2.0677, 9.5409, 16.0046], [2.0674, 3.5649, 16.8279], [2.0676, 3.6747, 10.2938], [4.1439, 11.676, 12.1807], [2.0674, 3.6905, 13.9835], [4.0088, 11.6747, 16.0056], [4.1412, 8.7914, 10.3008], [6.2097, 6.568, 12.1991], [4.1523, 8.8155, 14.1157], [6.1914, 6.5765, 15.9394], [6.2112, 3.6786, 10.2989], [8.2632, 11.6839, 12.199], [6.1997, 3.7045, 14.1276], [8.2814, 11.6923, 15.9399], [8.2617, 8.7945, 10.2988], [-0.0088, 1.4445, 12.1808], [8.2735, 8.8202, 14.1276], [0.1264, 1.4433, 16.0054], [-0.006, 8.7915, 10.3007], [2.0675, 6.5444, 12.1685], [-0.0173, 8.8155, 14.1159], [2.0675, 6.5488, 15.9505]]}}}, {"form": 2, "energy, eV": {"r²SCAN": 1.3, "PBEsol": 1.42, "RPBE": 1.12}, "in r²SCAN": {"parts": [{"part": "Si adatom", "height over the top": 1.49, "straight beneath": "Si, 3.4 down", "neighbours": {"Si": "1 at 2.36", "Lu": "2 at 2.70"}}]}}, {"form": 3, "energy, eV": {"r²SCAN": 1.39, "PBEsol": 1.44, "RPBE": 1.25}, "in r²SCAN": {"parts": [{"part": "Si vacancy", "site's depth under the top": 0.0}, {"part": "Si adatom", "height over the top": 0.75, "straight beneath": "Lu, 2.8 down", "neighbours": {"Si": "1 at 2.37", "Lu": "1 at 2.80, 1 at 2.94, 1 at 2.98, 1 at 3.04"}}, {"part": "Si adatom", "height over the top": 0.75, "straight beneath": "Lu, 2.8 down", "neighbours": {"Si": "1 at 2.37", "Lu": "1 at 2.80, 1 at 2.94, 1 at 2.98, 1 at 3.04"}}], "the parts' distances from each other": [2.42, 2.42, 4.25]}}], "hops, with energies likewise": [{"hop": 1, "from form": 1, "to form": 3, "moves": ["Si goes 2.39 Å, from Si's site to off the sites"], "saddle, eV": {"r²SCAN": 1.55, "PBEsol": 1.49, "RPBE": 1.37}, "r²SCAN Vineyard prefactor from form 1, THz": 40.0}, {"hop": 2, "from form": 2, "to form": 1, "moves": ["Si goes 2.57 Å"], "saddle, eV": {"r²SCAN": 1.71, "PBEsol": 1.6, "RPBE": 1.48}, "r²SCAN Vineyard prefactor from form 1, THz": 17.0}, {"hop": 3, "from form": 1, "to form": 2, "moves": ["Si goes 3.43 Å"], "saddle, eV": {"r²SCAN": 1.87, "PBEsol": 1.98, "RPBE": 1.65}, "r²SCAN Vineyard prefactor from form 1, THz": 12.0}], "directions": {"along [100]": {"the hops in one period of r²SCAN's route, each in some orientation and sense": [1, 1], "limiting hop": {"r²SCAN": 1, "PBEsol": 1, "RPBE": 1}, "migration barrier, eV": {"r²SCAN": 1.55, "PBEsol": 1.49, "RPBE": 1.37, "spread": "0.17 eV, or 12% of their mean size"}, "rates": {"r²SCAN unstable mode, i THz": 3.0, "r²SCAN Vineyard prefactor from form 1, in the fixed cell, THz": 40.0, "log10 of the passages over one such saddle each way, per second, over the number of defects in the lowest form": {"100 °C": {"r²SCAN": -7.3, "PBEsol": -6.5, "RPBE": -5.0, "spread": 2.3}, "300 °C": {"r²SCAN": 0.0, "PBEsol": 0.5, "RPBE": 1.5, "spread": 1.5}, "400 °C": {"r²SCAN": 2.0, "PBEsol": 2.5, "RPBE": 3.3, "spread": 1.3}}}, "log10 of the defect's own diffusion coefficient at 300 °C, in cm²/s": {"r²SCAN": -15.1, "PBEsol": -14.5, "RPBE": -13.5}, "limiting saddle, in r²SCAN": {"moving atoms": [{"element": "Si", "off the straight line": 0.18, "neighbours": {"Si": "1 at 2.63, 1 at 3.34", "Lu": "2 at 2.74, 1 at 3.02"}, "Bader charge": -1.01}], "structure": {"elements, in order": "Si10Lu10Si21Lu20", "positions": [[2.0676, 11.0367, 6.5], [4.1351, 4.3109, 8.3742], [4.1351, 5.9208, 6.5], [6.2027, 9.4267, 8.3742], [6.2027, 11.0367, 6.5], [8.2702, 4.3109, 8.3742], [8.2702, 5.9208, 6.5], [0.0, 4.3109, 8.3742], [0.0, 5.9208, 6.5], [2.0676, 9.4267, 8.3742], [2.0676, 3.6795, 6.5], [4.1351, 11.668, 8.3742], [4.1351, 8.7953, 6.5], [6.2027, 6.5521, 8.3742], [6.2027, 3.6795, 6.5], [8.2702, 11.668, 8.3742], [8.2702, 8.7953, 6.5], [0.0, 1.4363, 8.3742], [0.0, 8.7953, 6.5], [2.0676, 6.5521, 8.3742], [2.0589, 11.0323, 10.3069], [4.1499, 4.3097, 12.1835], [2.0724, 10.9682, 14.0785], [5.5987, 4.0876, 16.578], [4.1359, 5.9268, 10.2946], [6.1888, 9.4346, 12.1814], [4.1758, 5.8926, 14.1526], [6.1647, 9.6646, 16.0408], [6.2025, 11.0419, 10.31], [8.3001, 4.3203, 12.1465], [6.1713, 10.9887, 14.0639], [8.1547, 4.4565, 16.056], [8.27, 5.924, 10.2997], [-0.0269, 4.3116, 12.1622], [8.294, 5.8925, 14.1147], [-0.1098, 4.4361, 16.0816], [0.0069, 5.9162, 10.3001], [2.0591, 9.4323, 12.1864], [-0.0125, 5.8868, 14.1107], [2.045, 9.5342, 16.0283], [1.9635, 3.5589, 16.8071], [2.0676, 3.6744, 10.3032], [4.1235, 11.6696, 12.1728], [2.0335, 3.6783, 14.0132], [4.067, 11.7766, 16.0463], [4.1302, 8.7967, 10.2824], [6.1965, 6.559, 12.1834], [4.1276, 8.7962, 14.1372], [6.2653, 6.665, 15.9131], [6.2059, 3.6797, 10.2901], [8.2727, 11.6722, 12.188], [6.2554, 3.6565, 13.9594], [8.1959, 11.6833, 15.954], [8.2648, 8.7966, 10.2994], [0.0013, 1.4408, 12.194], [8.2618, 8.8019, 14.0898], [0.1002, 1.4191, 16.0517], [0.0065, 8.7898, 10.2901], [2.0716, 6.5382, 12.1969], [-0.0237, 8.7872, 14.1209], [2.0623, 6.4266, 15.9666]]}}}, "across [100]": {"the hops in one period of r²SCAN's route, each in some orientation and sense": [3, 2], "limiting hop": {"r²SCAN": 3, "PBEsol": 3, "RPBE": 3}, "migration barrier, eV": {"r²SCAN": 1.87, "PBEsol": 1.98, "RPBE": 1.65, "spread": "0.33 eV, or 18% of their mean size"}, "rates": {"r²SCAN unstable mode, i THz": 3.4, "r²SCAN Vineyard prefactor from form 1, in the fixed cell, THz": 12.0, "log10 of the passages over one such saddle each way, per second, over the number of defects in the lowest form": {"100 °C": {"r²SCAN": -12.2, "PBEsol": -13.7, "RPBE": -9.2, "spread": 4.5}, "300 °C": {"r²SCAN": -3.4, "PBEsol": -4.3, "RPBE": -1.4, "spread": 2.9}, "400 °C": {"r²SCAN": -0.9, "PBEsol": -1.8, "RPBE": 0.7, "spread": 2.5}}}, "log10 of the defect's own diffusion coefficient at 300 °C, in cm²/s": {"r²SCAN": -17.7, "PBEsol": -18.6, "RPBE": -15.7}, "limiting saddle, in r²SCAN": {"moving atoms": [{"element": "Si", "off the straight line": 0.62, "neighbours": {"Si": "1 at 2.24", "Lu": "1 at 2.80, 1 at 3.49"}, "Bader charge": -0.3}], "structure": {"elements, in order": "Si10Lu10Si21Lu20", "positions": [[2.0676, 11.0367, 6.5], [4.1351, 4.3109, 8.3742], [4.1351, 5.9208, 6.5], [6.2027, 9.4267, 8.3742], [6.2027, 11.0367, 6.5], [8.2702, 4.3109, 8.3742], [8.2702, 5.9208, 6.5], [0.0, 4.3109, 8.3742], [0.0, 5.9208, 6.5], [2.0676, 9.4267, 8.3742], [2.0676, 3.6795, 6.5], [4.1351, 11.668, 8.3742], [4.1351, 8.7953, 6.5], [6.2027, 6.5521, 8.3742], [6.2027, 3.6795, 6.5], [8.2702, 11.668, 8.3742], [8.2702, 8.7953, 6.5], [0.0, 1.4363, 8.3742], [0.0, 8.7953, 6.5], [2.0676, 6.5521, 8.3742], [2.0676, 11.0354, 10.3076], [4.1336, 4.3233, 12.1697], [2.0642, 11.0171, 14.101], [4.2869, 4.2657, 15.8903], [4.1314, 5.9101, 10.2941], [6.1997, 9.4264, 12.178], [4.1286, 5.8976, 14.0682], [6.2097, 9.5821, 16.0438], [6.2009, 11.0356, 10.3077], [8.2894, 4.3197, 12.1653], [6.1974, 10.9843, 14.0958], [8.2503, 4.4822, 16.0357], [8.2716, 5.9233, 10.3023], [-0.006, 4.3128, 12.1786], [8.2537, 5.887, 14.1037], [-0.0207, 4.4982, 16.0462], [0.0009, 5.9193, 10.3069], [2.0658, 9.4396, 12.1797], [-0.0003, 5.8859, 14.0992], [2.0517, 9.6271, 16.0489], [3.5512, 5.0583, 17.854], [2.0639, 3.6776, 10.304], [4.131, 11.6679, 12.1807], [2.0418, 3.6895, 14.1141], [4.1425, 11.5777, 16.0187], [4.1327, 8.7924, 10.2968], [6.2035, 6.5611, 12.1723], [4.129, 8.8025, 14.1141], [6.1433, 6.4976, 16.012], [6.2061, 3.6777, 10.2989], [8.2726, 11.6717, 12.1867], [6.2515, 3.6604, 14.0391], [8.262, 11.6289, 15.951], [8.2705, 8.7941, 10.295], [-0.0022, 1.4451, 12.1865], [8.2669, 8.7908, 14.108], [-0.0108, 1.4096, 15.9623], [0.0035, 8.7925, 10.2918], [2.0579, 6.5611, 12.1759], [-0.0002, 8.7975, 14.1153], [2.0812, 6.5633, 16.012]]}}}}, "for reference, copper's adatom on (111), calculated alike": {"migration barrier, eV": {"r²SCAN": 0.05, "PBEsol": 0.05, "RPBE": 0.05}, "activation energy, with its formation, eV": {"r²SCAN": 0.94, "PBEsol": 0.99, "RPBE": 0.75}}, "doubts": ["Some of these results are doubtful; see the notes after them."], "notes_on_the_results": {"doubts": ["In r²SCAN the Si adatom on (001) forms for under 0.15 eV, so in equilibrium this face wouldn't stay as it was cut."]}, "run_times": ["r²SCAN relaxation of the crystal, and its stresses in each functional, in the DFT code (4 atoms): 109 s on 16 vCPUs (AMD EPYC).", "r²SCAN relaxation of the clean face in the DFT code (12 atoms): 16 s on 16 vCPUs (AMD EPYC).", "r²SCAN relaxation, 4 runs (60 to 61 atoms): 8 to 21 s each on one H100.", "r²SCAN single point, with a search for lower electronic states, in the DFT code, 7 runs (60 to 61 atoms): 17 to 29 s each on one H100.", "PBEsol single point, with a search for lower electronic states, in the DFT code, 7 runs (60 to 61 atoms): 11 to 19 s each on one H100.", "RPBE single point, with a search for lower electronic states, in the DFT code, 7 runs (60 to 61 atoms): 13 to 26 s each on one H100.", "r²SCAN vibrations in the DFT code (60 atoms): 58 s on one H100.", "search for forms and paths on a learned potential, 2 runs (61 atoms): 311 to 508 s each on 16 vCPUs (AMD EPYC, Intel Xeon).", "r²SCAN single points on proposed structures in the DFT code, 2 runs (61 atoms): 12 to 26 s each on one H100.", "r²SCAN climbing-image elastic band in the DFT code, 3 runs (61 atoms): 27 to 35 s each on one H100.", "r²SCAN vibrations, for some of the atoms, in the DFT code, 8 runs (61 atoms): 92 to 126 s each on one H100."]}